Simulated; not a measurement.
{"fragment": "OOH", "formula": "HO2", "covered_by": "PF3*, 4 in the cell, or 3.6 a nm²", "face": "Mo(110)", "about": "Part of a network of reactions for the thermal atomic layer deposition of Mo on itself. The slab was cut from the crystal at rev-vdW-DF2's lattice (a = 3.149 Å), and is 6.7 Å thick, with its lowest 50% of atoms held. In rev-vdW-DF2's tests of this slab with Cl, CO and an adatom, a finer k-mesh than the energies' moved an energy of adsorption by up to 0.03 eV (1.5%), a wider cell (where the site was the same) by 0.02 eV (0.8%), and more held layers by 0.02 eV (0.9%), where the percentages are of those energies' mean size. ", "method": "Plane-wave PAW DFT in our DFT code. rev-vdW-DF2 made the structures and vibrations, from starts that learned potentials proposed, and r²SCAN+rVV10, optB88-vdW and RPBE are single points on those structures. optB88-vdW is close kin to rev-vdW-DF2, so their agreement shows little. RPBE has no dispersion, so it binds large fragments too weakly, to the slab and to each other. A star marks what is adsorbed. Energies are electronic, with no zero-point energy unless they say so. PET-MAD ran with D3 dispersion. The slab is Mo64, with its lowest 32 atoms held, in a cell of 1.12 nm² by 25 Å, with a dipole correction. Its k-mesh is 2×2 shifted for structures and 3×3 for energies, which are extrapolated from a Gaussian smearing of 0.2 eV. Each energy had a search for lower electronic states. rev-vdW-DF2's also tested for a magnet, and the other methods have spin only where it found one. In a bond or a structure the slab's atoms are marked (s) and the layer's (l), and z is from the slab's highest atom under the layer alone. Atoms count as bonded within 1.22 times the sum of their covalent radii plus 0.1 Å, and hollows of different stacking aren't told apart. Wavenumbers are with the slab held still, so by the reduced mass the stretch of a bond to one of its atoms is too low, by up to about half where that atom is much the lighter. The layer is held still too, so the stretch of a heavy atom's bond to one of its light atoms can be several times too low. The layer's copies are spectators, and whatever the equation names is added to them. Every structure has that same count, which stay whole on the slab but are arranged anew, and its energy is taken against the layer alone, as its own search arranged it, which needn't be the lowest way. What is added can squeeze the spectators into the rest of a small cell, which can cost more than on a wide face at this coverage. Only a metal atom that is added, bare or in a complex, may bond to spectators, and not if one of its ligands is their like. Any other bond to one counts as another species, and so as another step. Whether such a layer would form, or last at a process's temperature, isn't tested here.", "the_layer_alone_in_rev-vdW-DF2": {"copies_by_their_bonds": {"P to 2 Mo": 4}}, "known_errors": ["Against 9 binding energies of H, O and small molecules on Ru, Rh and Ir, derived from measurements, the mean absolute error was 0.33 eV (29% of the mean size) in rev-vdW-DF2, 0.49 (43%) in r²SCAN+rVV10, 0.33 (29%) in optB88-vdW and 0.29 (25%) in RPBE. In rev-vdW-DF2, all of them were too strong. RPBE's error is mostly that of NH₃ and two alkanes, which it binds too weakly or not at all. In rev-vdW-DF2, 7 differences between them of over 0.2 eV (0.61 on average) were 25% off, and 100% had the right sign. So rev-vdW-DF2 missed our pass mark (0.2 eV and 25%, with differences under 50% off and 85% right in sign). Trends between faces are barely tested. No measured case had a halogen, a precursor or a large ligand, or was on Mo or a compound.", "That check is of clean faces. Among spectators only two values were checked, water's binding among O on Ru and CO's barrier to burning among O on Rh (with 0.44 of a layer, against the measured 0.5), and the mean absolute error was 0.18 eV (20% of the mean size) in rev-vdW-DF2, 0.33 (37%) in r²SCAN+rVV10, 0.18 (21%) in optB88-vdW and 0.27 (30%) in RPBE. These are too few for a pass.", "A lower arrangement may exist. A fragment that is no step's reactant has seldom had such a start.", "Of 161 random states and tops on covered faces, a search twice as long from another seed found one lower by over 0.1 eV for 29 (18%), by 1.12 eV at most, and only a higher one for 25. It found one for 1 of the 2 that had none.", "In 14 random cases with no spin in the narrower cells, VASP's r²SCAN+rVV10 gave the saddles' heights over their two ends within 0.008 eV of this program's on average (1.0% of their mean size), and 0.04 eV at worst."], "search": "The learned potential PET-MAD relaxed 56 starts, and then 32 changes to the lowest. Some were set aside, as it broke up (48 starts). Another learned potential relaxed the lowest again. DFT relaxed 5 of the proposed structures.", "reaction": "2 H2O(g) → OOH* + 1.5 H2(g)", "its_energy_eV": {"covered": {"rev-vdW-DF2": 4.75, "r²SCAN+rVV10": 4.87, "optB88-vdW": 4.61, "RPBE": 4.9, "range": "0.29 eV, 6% of their mean size (0.26 eV without RPBE)", "signs": "agree"}}, "in_rev-vdW-DF2": {"bonded": "it lies clear of the slab", "bonds_to_the_slab_Å": "none, and the nearest contact is 4.76 Å", "own_bonds_Å": {"O1–O2": 1.34, "O2–H3": 0.99}, "bader_charge_e": 0.0, "bader_charges_e": {"O1": -0.16, "O2": -0.4, "H3": 0.56}, "work_function_eV": {"the_layer_alone": 5.43, "with_it": 5.81}, "moment_of_the_cell_μB": 1.0, "wavenumbers_cm-1": "25 35 40 70 90 206 1118 1392 3398", "to_the_nearest_spectators_Å": ["H3–F(l) 2.21", "H3–F(l) 2.59", "O2–F(l) 3.08"], "structure_Å": "O1 0.00 0.00 5.24; O2 1.18 0.63 5.29; H3 1.12 1.35 4.61; F(l) 1.64 3.13 3.41; F(l) -0.29 1.07 2.45; F(l) 3.09 0.41 2.88"}, "notes": ["On the clean face it relaxed to OH* + O*."], "run_times": ["a search for a fragment's layers with the learned potential PET-MAD (100 atoms): 1,724 s on 16 vCPUs (AMD EPYC).", "anneals by molecular dynamics, and relaxations with a learned potential, and not DFT (80 atoms): 136 s on one shared H100.", "relaxations with a learned potential, and not DFT, 2 runs (80 to 83 atoms): 2 to 4 s each on one shared H100.", "rev-vdW-DF2 relaxation of a slab in our DFT code, 10 runs (80 to 83 atoms): 126 to 836 s each on 16 vCPUs (AMD EPYC, Intel Xeon).", "rev-vdW-DF2 single point on a slab in our DFT code, with a search for lower electronic states, 5 runs (80 to 83 atoms): 33 to 515 s each on 16 vCPUs (AMD EPYC).", "a search for a fragment's poses with the learned potential PET-MAD (67 atoms): 119 s on 16 vCPUs (AMD EPYC).", "a search for a fragment's poses among spectators with the learned potential PET-MAD (83 atoms): 517 s on 16 vCPUs (AMD EPYC).", "r²SCAN+rVV10 single point on a slab in our DFT code, with a search for lower electronic states, 2 runs (80 to 83 atoms): 241 to 484 s each on 16 vCPUs (AMD EPYC).", "optB88-vdW single point on a slab in our DFT code, with a search for lower electronic states, 2 runs (80 to 83 atoms): 75 to 426 s each on 16 vCPUs (AMD EPYC, Intel Xeon).", "RPBE single point on a slab in our DFT code, with a search for lower electronic states, 2 runs (80 to 83 atoms): 65 to 259 s each on 16 vCPUs (AMD EPYC).", "rev-vdW-DF2 force constants of an adsorbate by finite differences in our DFT code (83 atoms): 616 s on 16 vCPUs (AMD EPYC)."]}